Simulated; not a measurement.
{"formula": "RbCa2Cl5", "space_group": "Immm", "property": "band gap", "method": {"name": "HSE06, without phonons or spin–orbit coupling, but for the values that name the coupling", "program": "dft"}, "values": {"band_gap_eV": 6.24, "gap_type": "direct", "valence_top_at": "Γ", "conduction_bottom_at": "Γ", "least_direct_gap_eV": 6.24, "band_gap_with_spin_orbit_eV": 6.23}, "structure": {"cell": {"a": 4.18, "b": 6.97, "c": 14.549}, "sites": [["Rb", "2a", 0, 0, 0], ["Ca", "4j", 0.5, 0, 0.3156], ["Cl", "2d", 0.5, 0, 0.5], ["Cl", "8l", 0, 0.2612, 0.3436]], "relaxed_in": "r²SCAN+rVV10", "starting_structure": "a calculated one from the Alexandria database"}, "ground_state": {"method": "r²SCAN+rVV10", "program": "dft", "energy_above_hull_meV_per_atom": 20, "band_gap_eV": 5.23, "magnetic_order": "none"}, "notes_on_the_results": {"notes": ["The gap with spin–orbit coupling is HSE06's, less the 0.01 eV that the coupling takes from the gap in r²SCAN on this structure."], "on_the_method": {"known_error": "In our tests on 19 halides to which it gave over 6 eV, HSE06 was 2 eV narrower than the measured gap on average."}}, "run_times": {"this_property": ["HSE06 single point with band energies (8 atoms, 36 k-points, bands at 4 k-points): 11 s on 16 vCPUs (Intel Xeon).", "r²SCAN single point, 2 runs (8 atoms): 5 s (48 k-points) and 10 s (192 k-points) on 4 vCPUs (Intel Xeon).", "r²SCAN single point with band energies, 2 runs (8 atoms, 48 k-points): 12 s (bands at 16 k-points) and 16 s (bands at 63 k-points) on 4 vCPUs (Intel Xeon).", "r²SCAN+SOC single point with band energies (8 atoms, 48 k-points, with a search for the band edges over many further k-points): 35 s on 16 vCPUs (Intel Xeon).", "Together these used 15 vCPU-minutes.", "Of these, the runs added for a study of the band edges with spin–orbit coupling (methods run: r²SCAN, r²SCAN+SOC) used 12 vCPU-minutes.", "A calculation may also rest on runs that weren't added for it."]}}